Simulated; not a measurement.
{"formula": "K2NaNpO4", "space_group": "P2/m", "property": "refractive index and optical absorption", "method": {"name": "r²SCAN by independent particles, moved to HSE06's gap, without excitons, local fields, phonons or spin–orbit coupling", "program": "dft", "known_error": "We have no test on magnets, and in our tests on 54 other crystals with direct gaps over 1.2 eV, it missed the refractive index measured below the gap by 3% on average."}, "notes": ["Spin–orbit coupling, which is left out, splits a partly filled f shell, and may change the gap and this spectrum markedly.", "The onsets share the error of HSE06's gap. We have no test on such magnets, and in our tests on four magnetic dioxides of actinides HSE06 missed the measured gap by 0.3 eV on average.", "Coordinates of k are in the reciprocal axes of the conventional cell.", "The remaining notes are on the crystal's structure and ground state.", "A partly filled 5f shell has several states in r²SCAN, and a calculation can end in one that is up to 0.1 eV per atom above the lowest, with another gap and another ranking of the magnetic orders.", "The ground state's moments on neptunium are the spins alone, without the orbital moments that spin–orbit coupling brings. The real moments on neptunium, and their order, may be quite different, or they may vanish.", "r²SCAN puts the filled 5f levels of neptunium too high and the empty ones too low, so the real gap may be much wider than r²SCAN's, as it was by 1.5 to 2 eV in our tests of three dioxides.", "r²SCAN can choose the wrong magnetic order, or give one to a crystal that really has none."], "caution": "Some of these results are doubtful; see the notes after them.", "structure": {"cell": {"a": 5.905, "b": 3.532, "c": 6.417, "beta": 107.81}, "sites": [["K", "1a", 0, 0, 0], ["K", "1e", 0.5, 0.5, 0], ["Na", "1f", 0, 0.5, 0.5], ["Np", "1g", 0.5, 0, 0.5], ["O", "2m", 0.2864, 0, 0.686], ["O", "2n", 0.2886, 0.5, 0.3072]], "relaxed_in": "r²SCAN", "starting_structure": "a calculated one from the Alexandria database"}, "values": {"refractive_index_at_long_wavelengths": 1.81, "electronic_permittivity": 3.29, "refractive_index_at_589_nm": 1.86, "refractive_index_at_589_nm_by_polarisation": {"at 54° from c": 1.71, "at 36° from a": 1.88, "along b": 1.98}, "birefringence_at_long_wavelengths": 0.201, "birefringence_at_589_nm": 0.27, "abbe_number": 19, "onset_of_direct_absorption_at_1_per_μm_eV": 3.47, "onset_above_band_gap_eV": 0.16, "onset_of_direct_absorption_at_10_per_μm_eV": 3.49, "direct_absorption_at_589_nm_per_μm": 0, "efficiency_of_an_ideal_solar_cell_0.5_μm_thick_by_direct_absorption_percent": 1.3}, "ground_state": {"method": "r²SCAN", "program": "dft", "energy_above_hull_meV_per_atom": 0, "magnetic_order": "ferromagnetic", "kind_of_order_is_decided_in_this_method": false}, "notes_on_the_results": {"notes": ["Every transition is moved up by 2.16 eV, which makes the least direct gap 3.47 eV, as in HSE06. The band gap in HSE06 is 3.31 eV, and without phonons nothing is absorbed between the two.", "The transition across r²SCAN's least direct gap, at the zone-boundary point k = (0.5, 0, −0.5), is forbidden or nearly so: its Kane energy 2|p|²/m is under 0.01 eV. No transition at that point up to 3.0 eV higher has a mean Kane energy of 1 eV. But absorption is strong just above that gap, so the transition across the least direct gap doesn't describe the edge.", "Some polarisation reaches 1 per μm at 3.47 eV, and at 4.36 eV all of them do, a spread of 0.90 eV. The first polarisation lies along b and the last at 30° from a, 90° apart.", "Up to 10 eV, the mean ε₂, smoothed by 0.1 eV, has peaks of 2.5 at 3.6 eV, 1.4 at 6.3 eV, 4.1 at 8.5 eV and 4.8 at 9.3 eV.", "The shift exceeds the gap that it corrects, so the strength of the absorption near the edge is uncertain. Where that absorption is strong, the index is uncertain too, even at long wavelengths. In a magnet one shift for all transitions is crude, and those within an ion's own shell, which colour many such crystals, are missing. With Np, spin–orbit coupling could lower the edge by anything from almost nothing to about 1.2 eV, and no value from this spectrum is corrected for that. If p, d or f levels of Np form a band edge, spin–orbit coupling mixes them, which can brighten a weak or forbidden transition, though not one that parity forbids, and can shrink the spread between polarisations. r²SCAN misplaces the f levels of Np, so the transitions from or to them are unreliable.", "The remaining notes are on the crystal's structure and ground state.", "The magnetic order is undecided, since the lowest states are too close to rank with confidence."]}, "run_times": {"this_property": ["HSE06 single point with band energies, 2 runs (8 atoms, 54 k-points, bands at 12 k-points, spin-polarised): 1.9 to 2.6 min each on 16 vCPUs (Intel Xeon).", "PBEsol+U single point, 2 runs (8 atoms, 24 k-points, spin-polarised): 9 to 12 s each on 4 vCPUs (Intel Xeon).", "PBEsol+U search for the lowest filling of the orbitals (8 atoms, 24 k-points, spin-polarised, light settings): 25 s on 4 vCPUs (Intel Xeon).", "r²SCAN single point with independent-particle optics, 2 runs (8 atoms, 320 k-points, spin-polarised): 36 s (1 k-point for the optics, 24 empty bands) and 2.1 min (39 empty bands, k·p interpolation between the k-points) on 16 vCPUs (Intel Xeon).", "Together these used 2.0 vCPU-hours."]}}